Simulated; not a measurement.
{"property": "segregation of a dopant, solute or vacancy to a planar fault", "host": "Hf", "host_structure": "hcp", "fault": "I2 stacking fault on (0 0 0 1)", "guest": "Cd on a site of Hf", "series": ["Guests on sites of Hf at the I2 stacking fault on (0 0 0 1) in hcp Hf"], "definition": "A segregation energy is that of the cell with the guest at a site, less that with it at the reference, 11.4 Å from the fault's middle. A negative one means that the fault binds the guest.", "method": "r²SCAN, with plane waves and PAW, in a fixed periodic cell of 120 sites, in which the faults lie 25 Å apart and the guest 11.1 Å from its images. The learned potential PET-MAD, which knows no charge, relaxed 12 starts, with the guest or its neighbours pushed off each site. r²SCAN relaxed every atom, from each ideal site, keeping each start's symmetry. The plane waves faded out smoothly about a cutoff of 390 eV, with Gaussian smearing of 0.2 eV, and energies are taken to zero width. It was relaxed on 3×3×1 k-points, and its energy is on 6×6×2. The DFT code's search for lower electronic states ran on each final structure, on the coarser mesh, and included magnetic ones. PBEsol and RPBE repeated the main sites as single points on r²SCAN's structures, at 300 and 300 eV. The structures were scaled by 0.989 for PBEsol and 1.012 for RPBE, which brings the pure host to that functional's own volume. There is no spin–orbit coupling, and no vibration or temperature. Neighbours are listed out to 3.81 Å, or to 1.22 times the nearest one's distance if that is more.", "known_errors": "No segregation energy has been checked directly. The changes that they imply in an intrinsic fault's energy missed their check against four measured alloys of Cu and Ag, with 5 to 10% of solute: all fell, as measured, but the median error was 75% (8 mJ/m²), and the three of Cu fell too far. Wider or longer cells, or denser k-meshes, moved the energies of ten substitutional solutes in nonmagnetic elemental metals by 0.005 eV (5%) on average, and at most by 0.02. Larger cells weren't tried in compounds. A search with three times the starts and no symmetry changed one of 13 cases drawn at random, none of them an interstitial, by over 0.01 eV. That was Ni in TiN, by 0.06, which can leave its site in several directions. A metal's expansion is an estimate, corrected by the finer mesh's stress and a guessed stiffness, and can differ by 0.05 Å from its relaxed structure's.", "segregation_energy_on_the_site_nearest_the_fault's_middle_eV": {"r2SCAN": -0.328, "PBEsol": -0.296, "RPBE": -0.305}, "agreement": "The methods agree on the sign. They span 0.032, or 10% of their mean size.", "sites": [{"height_ang": -1.28, "segregation_energy_eV": {"r2SCAN": -0.328, "PBEsol": -0.296, "RPBE": -0.305}, "r2SCAN": {"without_the_guest": {"stacking": "cubic", "neighbours_ang": "3 Hf at 3.144, 3 Hf at 3.160, 6 Hf at 3.199"}, "neighbours_ang": "3 Hf at 3.166, 3 Hf at 3.183, 6 Hf at 3.218", "move_off_the_site_ang": 0.04, "segregation_on_the_coarser_mesh_eV": -0.29}}, {"height_ang": -3.83, "segregation_energy_eV": {"r2SCAN": -0.239, "PBEsol": -0.205, "RPBE": -0.2}, "r2SCAN": {"without_the_guest": {"stacking": "hexagonal", "neighbours_ang": "3 Hf at 3.137, 3 Hf at 3.144, 6 Hf at 3.199"}, "neighbours_ang": "3 Hf at 3.133, 3 Hf at 3.159, 6 Hf at 3.203", "move_off_the_site_ang": 0.03, "segregation_on_the_coarser_mesh_eV": -0.216}}, {"height_ang": -8.88, "segregation_energy_eV": {"r2SCAN": 0.013}, "r2SCAN": {"without_the_guest": {"stacking": "hexagonal", "neighbours_ang": "3 Hf at 3.123, 3 Hf at 3.130, 6 Hf at 3.199"}, "neighbours_ang": "3 Hf at 3.131, 3 Hf at 3.136, 6 Hf at 3.190", "move_off_the_site_ang": 0.0, "segregation_on_the_coarser_mesh_eV": 0.009}}, {"height_ang": -11.41, "role": "the reference", "stands_at_eV": 0.0, "r2SCAN": {"without_the_guest": {"stacking": "hexagonal", "neighbours_ang": "3 Hf at 3.125, 3 Hf at 3.130, 6 Hf at 3.199"}, "neighbours_ang": "6 Hf at 3.134, 6 Hf at 3.187", "move_off_the_site_ang": 0.01}}], "change_in_the_fault's_energy_for_each_percent_of_those_sites_mJ_per_m2": {"about": "It's an estimate for dilute guests spread at random, with no segregation. One part sums the energies on the 4 atomic planes of Hf nearest the fault, and is uncertain by about 0.9, from the reference alone. The other is from the fault's own stress, as each per cent changes the lattice by −0.036%, taken as alike along all axes.", "r2SCAN": -20.9, "its_parts": {"from_the_sites": -20.5, "from_the_lattice": -0.4}}, "relaxation_volume_at_the_reference_from_the_cell's_pressure_r2SCAN_ang3": -2.4, "clean_fault_r2SCAN": {"energy_mJ_per_m2": 346, "expansion_along_the_normal_ang": 0.1, "volume_for_each_site_ang3": 22.45}, "perfect_crystal_r2SCAN": {"space_group": "P6_3/mmc (194)", "unstrained_cell_to_which_the_indices_refer": {"a_ang": 3.198, "b_ang": 3.198, "c_ang": 5.047, "alpha": 90.0, "beta": 90.0, "gamma": 120.0}, "bulk_modulus_at_fixed_shape_and_sites_GPa": 110}, "structures_r2SCAN": {"about": "The atoms are those nearest the guest, in Å from it, with z along the fault's normal.", "cell_ang": [[9.596, -5.54, 0.0], [0.0, 11.08, 0.0], [-1.599, -0.923, 25.337]], "at_a_height_of_-1.28_ang": ["Cd 0.000 0.000 0.000", "Hf 1.618 0.934 2.556", "Hf 0.001 -1.866 2.557", "Hf -1.615 0.934 2.557", "Hf -1.587 -0.916 -2.602", "Hf 1.587 -0.916 -2.602", "Hf 0.000 1.832 -2.602", "Hf 1.613 2.783 -0.043", "Hf 3.217 0.005 -0.043", "Hf -1.604 -2.790 -0.045", "Hf -3.218 0.006 -0.045", "Hf 1.604 -2.792 -0.044", "Hf -1.616 2.785 -0.044", "Hf -3.228 -1.864 2.552", "Hf 3.230 -1.863 2.552", "Hf 0.002 3.729 2.552", "Hf 0.001 -3.722 -2.608", "Hf -3.223 1.861 -2.608", "Hf 3.225 1.862 -2.609", "Hf -0.001 -0.001 -5.066", "Hf -1.598 -0.923 5.051", "Hf 1.597 -0.922 5.052", "Hf 0.000 1.844 5.052", "Hf -1.598 -4.593 2.520", "Hf -4.776 0.912 2.520", "Hf 1.600 -4.594 2.519", "Hf -3.178 3.683 2.519", "Hf 3.190 -3.686 -2.575", "Hf -1.597 4.606 -2.575", "Hf 4.788 -0.919 -2.575"], "at_the_reference": ["Cd 0.000 0.000 0.000", "Hf -1.602 -0.925 2.529", "Hf -1.601 -0.924 -2.530", "Hf 1.603 -0.925 2.529", "Hf 1.601 -0.924 -2.531", "Hf 0.001 1.851 2.529", "Hf 0.000 1.849 -2.531", "Hf 1.622 2.743 -0.006", "Hf 3.186 0.033 -0.006", "Hf -1.564 -2.778 -0.006", "Hf 1.564 -2.778 -0.006", "Hf -3.188 0.034 -0.006", "Hf -1.624 2.743 -0.006", "Hf 0.001 -3.713 2.541", "Hf -3.215 1.857 2.541", "Hf 3.218 1.858 2.540", "Hf 0.001 -3.713 -2.544", "Hf -3.215 1.857 -2.544", "Hf 3.216 1.857 -2.544", "Hf -0.001 0.000 4.984", "Hf -0.001 0.000 -4.995", "Hf -4.783 -0.908 2.523", "Hf -3.178 -3.689 2.523", "Hf 3.180 -3.689 2.524", "Hf -1.605 4.598 2.524", "Hf 3.178 -3.689 -2.527", "Hf 4.784 -0.908 -2.526", "Hf -1.605 4.597 -2.527", "Hf 1.606 4.597 -2.526", "Hf -0.001 5.514 -0.007"]}, "run_times": ["r²SCAN relaxation of the perfect crystal, in the DFT code (2 atoms): 20 s on 8 vCPUs (AMD EPYC).", "r²SCAN relaxation of a fault, with single points of it and of the perfect crystal, in the DFT code (10 atoms): 717 s on 16 vCPUs (Intel Xeon).", "a search of a guest's sites and forms on the learned potential PET-MAD (120 atoms): 23 s on 16 vCPUs (Intel Xeon).", "r²SCAN runs of the wide cell without a guest, in the DFT code, 2 runs (120 atoms): 509 to 1,050 s each on 16 vCPUs (AMD EPYC, Intel Xeon).", "r²SCAN relaxation and single point of a guest at one site, in the DFT code, 4 runs (120 atoms): 1,304 to 1,973 s each on 32 vCPUs (AMD EPYC, Intel Xeon).", "PBEsol search for the perfect crystal's volume, in the DFT code (2 atoms): 12 s on 8 vCPUs (Intel Xeon).", "PBEsol single points on r²SCAN's structures, in the DFT code, 3 runs (120 atoms): 1,261 to 1,734 s each on 16 vCPUs (AMD EPYC 9755, Intel Xeon 6975P-C).", "RPBE search for the perfect crystal's volume, in the DFT code (2 atoms): 15 s on 8 vCPUs (Intel Xeon).", "RPBE single points on r²SCAN's structures, in the DFT code, 3 runs (120 atoms): 1,685 to 1,850 s each on 16 vCPUs (AMD EPYC 9755)."]}